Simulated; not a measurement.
{"formula": "Pa3TeI7", "space_group": "P3m1", "property": "relaxed structure and formation energy", "method": {"name": "r²SCAN+rVV10", "program": "dft", "known_error": "On compounds of Pa to Cm in our tests, with or without rVV10, it missed over 50 measured formation enthalpies by 0.07 to 0.08 eV per atom and 147 volumes by 2.2% on average. Its competing phases and elements may have used any of our builds. Put on one zero, their energies agreed within 0.13 meV per atom in nine of ten, but about one magnetic run in fifty ended in another state."}, "notes": ["The values with spin–orbit coupling rest on a further run, with no atom moved and the spins started along c. All the others leave it out. With Pa to Cm we haven't tested the coupling's effect on the formation energy against measurement, and it can differ much between functionals and between programs.", "The hull is built from a list of measured and predicted phases of these elements, in the same method. Most of those were relaxed by a learned potential and then loosely by DFT, which in a few left the potential's cell as it was.", "In our tests the cohesive energies of Th to Cm missed by up to 1 eV per atom.", "A label such as I1 counts that element's sites, in the structure's order.", "Our list of phases has no other structure of this formula, so none was compared.", "Few compounds of Pa have been made, so a missing competing phase is likelier than usual.", "A partly filled 5f shell has several states in r²SCAN, and a calculation can end in one that is up to 0.1 eV per atom above the lowest, with another gap and another ranking of the magnetic orders.", "The moments on protactinium are the spins alone, without the orbital moment, which opposes the spin and is usually as large or larger. The real moments on protactinium, and their order, may be quite different, or they may vanish.", "Protactinium has no stable isotope, so this crystal is radioactive.", "With spin–orbit coupling a gap in r²SCAN+rVV10 is usually too narrow, so it needn't be nearer the real one than the gap without.", "r²SCAN+rVV10 can choose the wrong magnetic order, or give one to a crystal that really has none."], "caution": "Some of these results are doubtful; see the notes after them.", "structure": {"cell": {"a": 8.28, "c": 7.279}, "sites": [["Pa", "3d", 0.1674, 0.8326, 0], ["Te", "1a", 0, 0, 0.262], ["I", "1b", "1/3", "2/3", 0.7117], ["I", "3d", 0.5057, 0.4943, 0.2617], ["I", "3d", 0.8287, 0.1713, 0.7368]], "relaxed_in": "r²SCAN+rVV10", "before_relaxation": {"source": "a calculated one from the Alexandria database", "space_group": "P3m1", "cell": {"a": 8.385, "c": 7.949}, "sites": [["Pa", "3d", 0.175, 0.825, 0], ["Te", "1a", 0, 0, 0.2171], ["I", "1b", "1/3", "2/3", 0.7244], ["I", "3d", 0.503, 0.497, 0.2462], ["I", "3d", 0.8303, 0.1697, 0.7662]]}}, "values": {"formation_energy_eV_per_atom": -1.044, "energy_above_hull_meV_per_atom": 54, "cohesive_energy_eV_per_atom": 4.07, "band_gap_eV": 0.54, "gap_is_direct": false, "least_direct_gap_eV": 0.59, "density_g_per_cm3": 6.57, "volume_Å3_per_atom": 39.29, "magnetic_order": "ferromagnetic", "kind_of_order_is_decided_in_this_method": false, "net_moment_μB_per_formula_unit": 6.0, "formation_energy_with_spin_orbit_eV_per_atom": -1.027, "band_gap_with_spin_orbit_eV": 0.4, "dimensions_of_bonding": 2, "is_polar": true, "nearest_neighbours_Å": {"Pa–Te": 3.07, "Pa–I": 3.09}, "neighbours": {"Pa": "1 Te at 3.07 Å and 5 I (4 at 3.09 and 1 at 3.17 Å) [PaTeI₅ octahedron, angles 83 to 97°]", "Te": "3 Pa at 3.07 Å", "I1": "3 Pa at 3.17 Å", "I2": "2 Pa at 3.09 Å (84° apart)", "I3": "2 Pa at 3.09 Å (84° apart)"}, "lowest_mixture_of_other_formulas": [{"formula": "PaI3", "space_group": "Cmcm", "share_of_atoms": 0.849, "formation_energy_eV_per_atom": -1.118, "structure_is_by_analogy": true}, {"formula": "Pa7Te12", "space_group": "P-6", "share_of_atoms": 0.142, "formation_energy_eV_per_atom": -1.039, "structure_is_by_analogy": true}, {"formula": "Pa7Te", "space_group": "Fm-3m", "share_of_atoms": 0.009, "formation_energy_eV_per_atom": -0.245, "structure_is_from": "Alexandria"}], "energy_above_that_mixture_meV_per_atom": 54}, "notes_on_the_results": {"notes": ["DFT reaches this structure both by itself and after a learned potential has taken the relaxation's first steps. No distortion of lower symmetry was looked for, except any that an order of spins or orbitals brings, so the crystal may be unstable against one.", "Through its 1 Te and 5 I, Pa shares edges with 4 Pa.", "The strongest bonds, judged by their lengths, form layers, and the shortest contact between those is I–I at 4.10 Å.", "The formation energy is relative to tetragonal Pa, trigonal Te and solid I₂.", "The magnetic order is undecided, since the lowest states are too close to rank with confidence.", "The band gap is indirect, from M to A. Both edges of the gap belong to the majority spin. The least direct gap within one spin lies at Γ. r²SCAN puts the filled 5f levels of protactinium too high and the empty ones too low, so the real gap may be much wider than r²SCAN's, as it was by 1.5 to 2 eV in our tests of three dioxides.", "Spin–orbit coupling changes the gap by at most a third, and on average narrows the direct gaps by under a third of the least one, so the bands are taken not to be inverted by it."]}, "run_times": {"relaxation_and_ground_state": ["The learned potential PET-MAD, first guess at the structure, which DFT may not use (11 atoms): 9 s on 4 vCPUs (Intel Xeon).", "r²SCAN+rVV10 single point, 7 runs (11 atoms): from 18 s (36 k-points, light settings) to 56 s (36 k-points, spin-polarised, light settings) on 4 vCPUs (Intel Xeon), summing to 4.0 min.", "r²SCAN+rVV10 single point, 13 runs (spin-polarised): from 18 s (22 atoms, 18 k-points, light settings) to 90 s (22 atoms, 24 k-points, light settings) on 16 vCPUs, summing to 9.6 min.", "r²SCAN+rVV10 relaxation, 7 runs (spin-polarised): from 16 s (11 atoms, 36 k-points, 2 steps) to 86 s (44 atoms, 36 k-points, 2 steps) on 16 vCPUs (Intel Xeon), summing to 4.8 min.", "r²SCAN+rVV10 single point with band energies, 3 runs (11 atoms, spin-polarised): from 29 s (144 k-points, bands at 13 k-points) to 36 s (36 k-points, bands at 13 k-points) on 16 vCPUs (Intel Xeon), summing to 98 s.", "r²SCAN+rVV10+SOC single point with band energies, 2 runs (11 atoms, 36 k-points): 28 s (bands at 13 k-points) and 35 s (with a search for the band edges over many further k-points) on 16 vCPUs (Intel Xeon).", "Together these used 4.8 vCPU-hours."]}}